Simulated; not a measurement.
{"formula": "CoPO3F·3H2O", "space_group": "P-1", "property": "effective masses", "method": {"name": "r²SCAN+U+rVV10 without spin–orbit coupling or phonons, as the bare bands' conductivity masses, averaged over each edge's carriers at 300 K", "program": "The DFT code and BoltzTraP2 26.3.1"}, "notes": ["A carrier's mass is the harmonic mean over directions.", "The distance to the next band is the least at one k-point, among the states within 0.1 eV of the edge.", "A density-of-states mass is that of one band with both spins which would hold as many carriers.", "The moments are held in their order, which a real crystal may have lost at 300 K. Another order, even of nearly the same energy, can halve or double a heavy mass.", "Values are capped at 50 mₑ. A heavier mass is only rough, and the interpolation's noise can make it far too light.", "These masses can depend strongly on the U, and with the same U two codes differed by a quarter in one of our tests. Real carriers in such a crystal may hop as small polarons, which are left out.", "Coordinates of k are in the reciprocal axes of the conventional cell.", "The remaining notes are on the crystal's structure and ground state.", "In our tests on oxides, the gap in r²SCAN with a U missed measured ones by 0.5 eV on average, and was about as often too wide as too narrow.", "r²SCAN+U+rVV10 can choose the wrong magnetic order, or give one to a crystal that really has none."], "caution": "Some of these results are doubtful; see the notes after them.", "structure": {"cell": {"a": 4.742, "b": 5.565, "c": 10.159, "alpha": 96.27, "beta": 99.59, "gamma": 92.11}, "sites": [["Co", "1a", 0, 0, 0], ["Co", "1f", 0.5, 0, 0.5], ["H", "2i", 0.0082, 0.7567, 0.3978], ["H", "2i", 0.0299, 0.1952, 0.3833], ["H", "2i", 0.1425, 0.5378, 0.9018], ["H", "2i", 0.2335, 0.5535, 0.4208], ["H", "2i", 0.2548, 0.1773, 0.2864], ["H", "2i", 0.3623, 0.746, 0.8882], ["P", "2i", 0.4332, 0.173, 0.8068], ["O", "2i", 0.1606, 0.7109, 0.8909], ["O", "2i", 0.1922, 0.7195, 0.4517], ["O", "2i", 0.2212, 0.2335, 0.8992], ["O", "2i", 0.2313, 0.2292, 0.3802], ["O", "2i", 0.2959, 0.121, 0.6592], ["O", "2i", 0.3631, 0.02, 0.1511], ["F", "2i", 0.3756, 0.5859, 0.1836]], "relaxed_in": "r²SCAN+U+rVV10 (U = 2.3 eV on Co)", "starting_structure": "a calculated one from the Materials Project"}, "values": {"electron_mass_mₑ": "over 50", "electron_masses_by_direction_mₑ": {"at 2° from [110]": "over 50", "at 8° from [1−10]": "over 50", "normal to the ab plane": "over 50"}, "electron_mass_within_layers_mₑ": "over 50", "electron_density_of_states_mass_mₑ": 21, "effective_density_of_conduction_states_at_300_K_per_cm3": 2.4e+21, "conduction_bottom_at": "zone-boundary point k = (−0.5, 0.5, 0.5)", "distance_to_the_next_conduction_band_of_its_spin_eV": 0.94, "distance_to_the_conduction_bottom_of_the_other_spin_eV": 0.33, "hole_mass_mₑ": 8.3, "hole_masses_by_direction_mₑ": {"at 9° from [1−10]": 4.7, "at 19° from [110]": 7.0, "at 2° from the normal to the ab plane": "over 50"}, "hole_mass_within_layers_mₑ": 11, "hole_density_of_states_mass_mₑ": 5.3, "effective_density_of_valence_states_at_300_K_per_cm3": 3e+20, "valence_top_at": "zone-boundary point k = (−0.5, 0.5, 0.5)", "distance_to_the_next_valence_band_of_its_spin_eV": 0.09, "distance_to_the_valence_top_of_the_other_spin_eV": 0.24}, "ground_state": {"method": "r²SCAN+U+rVV10", "program": "dft", "energy_above_hull_meV_per_atom": 3, "magnetic_order": "ferrimagnetic"}, "notes_on_the_results": {"notes": ["Electrons, whose edge lies at the zone-boundary point k = (−0.5, 0.5, 0.5): 370 mₑ at 2° from [110], 850 at 8° from [1−10] and 5100 normal to the ab plane, with a harmonic mean of 740. Within the layers the mass runs from 550 mₑ at 4° from a to 4600 at 8° from the normal to the ab plane, with a harmonic mean of 980. Their density-of-states mass, that of one band with both spins which would hold as many carriers as all their valleys do, is 21.1 mₑ. At the edge's own wavevector, the next band of its spin lies 1.04 eV higher. Among the states within 0.1 eV of the edge, that vertical distance falls to about 0.94 eV. The other spin's edge lies about 0.33 eV higher.", "Holes, whose edge lies at the zone-boundary point k = (−0.5, 0.5, 0.5): 4.74 mₑ at 9° from [1−10], 7.02 at 19° from [110] and 99 at 2° from the normal to the ab plane, with a harmonic mean of 8.25. Within the layers the mass runs from 6.18 mₑ along a to 77 at 7° from the normal to the ab plane, with a harmonic mean of 11.4, or 11.0 with the heavier counted as 50. Their density-of-states mass, that of one band with both spins which would hold as many carriers as all their valleys do, is 5.26 mₑ. At the edge's own wavevector, the next band of its spin lies 0.26 eV lower. Among the states within 0.1 eV of the edge, that vertical distance falls to about 0.09 eV. The other spin's edge lies about 0.24 eV lower.", "The remaining notes are on the crystal's structure and ground state.", "Its opposed Co moments are equal, as in an antiferromagnet, and it counts as ferrimagnetic only because no symmetry relates their sites."], "on_the_method": {"known_error": "We have no test on magnets or on bands as narrow as its electrons' and holes', whose masses depend strongly on the functional and the U, and whose real carriers often hop as small polarons."}}, "run_times": {"this_property": ["r²SCAN+U+rVV10 single point with band energies, 4 runs (30 atoms, 192 k-points, spin-polarised): from 40 s (bands at 109 k-points) to 89 s (bands at 320 k-points) on 16 vCPUs (AMD EPYC), summing to 3.9 min.", "BoltzTraP2, band interpolation and Boltzmann transport (30 atoms, 5 bands, 365 irreducible k-points): 5 s on 4 vCPUs (Intel Xeon).", "Together these used 63 vCPU-minutes."]}}